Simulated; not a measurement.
{"formula": "RhPd2", "space_group": "I4/mmm", "property": "magnetocrystalline anisotropy and orbital moments", "method": {"name": "r²SCAN with spin–orbit coupling, in the projected form, by second variation, summed by tetrahedra", "program": "dft", "known_error": "On 20 ferromagnetic metals in our tests, given their measured structures and orders, it had the measured easy direction for 16 and the anisotropy constant within a factor of two for 10, but another order can reverse its sign. r²SCAN has no unique form for spins that can tilt. On 60 random magnets with small cells, in the DFT code but with smearing, older PAW data and coarser k-meshes, the spin–orbit part in its multicollinear form, which we trust less, differed from the projected form's by a median of 21%, and had the other sign for 6. In the projected form, second variation came within 10% of self-consistent runs for 56 of the 58 of those that had both."}, "notes": ["The anisotropy field is 2K/M, the magnetic hardness is √(K/μ₀M²), and the bound on the energy product is for a coercivity as large as that field.", "The anisotropy is for 0 K, and includes the dipolar energy. We haven't tested the orbital moments against measurements.", "The remaining notes are on the crystal's structure and ground state.", "r²SCAN can give a metal moments that are too large, or that the real one lacks, and can choose the wrong order."], "caution": "Some of these results are doubtful; see the notes after them.", "values": {"anisotropy_constant_MJ_per_m3": 0.41, "anisotropy_energy_meV_per_magnetic_atom": 0.11, "easy_axis": "c", "direction_is_clear_of_the_k_point_error": true, "anisotropy_field_T": 1.8, "magnetic_hardness_parameter": 1.27, "bound_on_the_energy_product_kJ_per_m3": 63, "spin_magnetisation_T": 0.56, "orbital_moments_μB": {"spins along c": {"Rh": 0.099, "Pd": 0.052}, "spins along a": {"Rh": 0.104, "Pd": 0.047}}}, "structure": {"cell": {"a": 2.735, "c": 11.808}, "sites": [["Rh", "2a", 0, 0, 0], ["Pd", "4e", 0, 0, 0.3363]], "relaxed_in": "r²SCAN", "starting_structure": "a calculated one from the Alexandria database"}, "ground_state": {"method": "r²SCAN", "program": "dft", "energy_above_hull_meV_per_atom": 50, "magnetic_order": "ferromagnetic"}, "notes_on_the_results": {"notes": ["Spin–orbit coupling is added to the collinear state by second variation. In r²SCAN the spin moments within atomic spheres are Rh 1.27, Pd 0.48 μB. The magnetic atoms are taken to be those of Rh.", "The easy axis is c. Spins at right angles to it, along a, cost 0.112 meV per magnetic atom more, so K = 0.41 MJ/m³, to within about 0.09 from the k-points and how they are summed.", "In meV per magnetic atom, the energy along a less that along c is made of +0.113 from spin–orbit coupling in second variation with smearing, +0.004 from removing the smearing and −0.006 from the dipolar fields between the atoms (without a sample's shape). Half the change in each element's spin–orbit energy is Rh +0.863, Pd −0.775. That splits what two elements cause together equally between them, and would add up to the first part if second order were exact.", "Orbital moments are means over a site's atoms, projected on orthogonalised (Löwdin) atomic orbitals, in second variation, and positive where parallel to the atom's spin.", "The elements' parts nearly cancel, so second variation may be far off a self-consistent result.", "The dipolar part is summed over the spin density of the run without spin–orbit coupling. It leaves out each atom's field on itself, taking an atom to be all the points that lie nearest to it.", "In its projected form, r²SCAN sees the spin density only along the direction that is being tested, so a tilt of the spins away from that direction has no exchange field.", "The finest k-mesh has 30,375 points. The directions' energies are summed on it by tetrahedra, which have no smearing but converge more slowly with the k-mesh. The density, the spin and orbital moments and the elements' shares have a Gaussian smearing of 0.1 eV. The PAW data and the cutoff, of 495 eV, are the defaults of the DFT code.", "The remaining notes are on the crystal's structure and ground state.", "The ground state leaves out spin–orbit coupling, which is strong on Rh, and can change or remove the moments, and with them the order and any gap."]}, "run_times": {"this_property": ["r²SCAN single point (3 atoms, 1,125 k-points, spin-polarised): 10 s on 4 vCPUs (Intel Xeon).", "NumPy and SciPy, dipolar sum over the spin density: 1 s on 4 vCPUs (Intel Xeon).", "r²SCAN single point with force-theorem magnetic anisotropy, continued from the converged state, 2 runs (3 atoms, 1,125 k-points, spin-polarised): 68 s (9,000-point k-mesh for the non-self-consistent bands) and 2.7 min (30,375-point k-mesh for the non-self-consistent bands) on 4 vCPUs (Intel Xeon).", "Together these used 16 vCPU-minutes."]}}